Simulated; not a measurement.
{"formula": "Zn2GeSiN4", "space_group": "P2_1", "property": "point defect", "of": {"defect": "Zn vacancy", "site": ["Zn", "2a", 0.0787, 0, 0.3721]}, "method": {"name": "HSE06 supercell at one k-point, with the atoms held where r²SCAN left them after a search in PBEsol, and corrected for its size", "program": "VASP 6.6.1, with our DFT code for the band gap and the permittivities, and pydefect 0.10.1 for the correction", "known_error": "This sort of defect wasn't checked systematically, but donors' levels deeper than 0.1 eV were 0.3 eV from measured ones on average, and anion vacancies' 0.5 eV; it binds localised holes less deeply than our study in r²SCAN, by up to 2 eV in the widest gaps."}, "notes": ["Only the nearest neighbours are listed, so longer bonds may be left out.", "The remaining notes are on the crystal's structure and ground state.", "The gap in r²SCAN is typically 20 to 30% too narrow, by our tests."], "caution": "Some of these results are doubtful; see the notes after them.", "structure": {"cell": {"a": 5.343, "b": 5.098, "c": 6.342, "beta": 90.25}, "sites": [["Zn", "2a", 0.0787, 0, 0.3721], ["Zn", "2a", 0.4106, 0.5009, 0.8788], ["Ge", "2a", 0.4245, 0.503, 0.3704], ["Si", "2a", 0.0742, -0.0011, 0.8786], ["N", "2a", 0.0573, 0.3423, 0.9035], ["N", "2a", 0.091, 0.4007, 0.3482], ["N", "2a", 0.3864, 0.8991, 0.8603], ["N", "2a", 0.4361, 0.8653, 0.3879]], "relaxed_in": "r²SCAN", "starting_structure": "a calculated one from the Materials Project"}, "values": {"host_band_gap_eV": 4.16, "stable_charges": [4, 2, 1, -1, -2], "further_charges_may_be_stable": true, "transition_levels": [{"charges": "+4/+2", "above_valence_band_eV": 0.18, "below_conduction_band_eV": 3.98}, {"charges": "+2/+1", "above_valence_band_eV": 0.21, "below_conduction_band_eV": 3.94}, {"charges": "+1/-1", "above_valence_band_eV": 0.95, "below_conduction_band_eV": 3.2}, {"charges": "-1/-2", "above_valence_band_eV": 1.58, "below_conduction_band_eV": 2.58}]}, "ground_state": {"method": "r²SCAN", "program": "our DFT code", "energy_above_hull_meV_per_atom": 6, "magnetic_order": "none"}, "notes_on_the_results": {"notes": ["Charges from +4 to −2 were calculated, in a supercell of 64 atoms whose images lie 9.7 Å apart. There, at one mean-value k-point, away from Γ, VASP relaxed 50 defect structures with PBEsol, and then, with r²SCAN, the best at each charge that the defect held. A relaxation stops, often at its first step in the second functional, once it is predicted to gain under 4 meV more in the first or 8 meV in the second, and that gain is counted. One that runs out of steps may have up to 50 meV left. The size correction (after Kumagai and Oba) uses a static permittivity of 9.3 to 10.1 by axis. Of two sites it is on the one that is lowest at a charge of −2, by 0.05 eV in PBEsol. Its other charges were started only there, and on another site its levels may differ.", "VASP then ran HSE06 on eight of the defect's structures and on the perfect cell, with the atoms held. Those are the states that were stable in r²SCAN or might become so, and the hybrid hasn't tested any other charge. The valence-band top is the perfect cell's highest level, moved by r²SCAN's step from its k-point to the true top, and the gap of 4.2 eV is HSE06's by our DFT code.", "A hybrid can put a charge's structures and spins in another order than r²SCAN does, and tends to favour bonds between anions. So any other one that r²SCAN had relaxed was to be repeated too, if by r²SCAN's differences of energy it would come within 0.2 eV of being stable in HSE06, or within 0.8 eV where it has more such bonds than r²SCAN's choice. That added two runs, at a charge of +4 and +2. For the charge of +2, a state with one more such bond lies 0.13 eV below the first one that HSE06 ran, and takes its place. r²SCAN had put it 0.14 eV above its own choice.", "As the Fermi level rises through the gap, the defect's charge goes from +4 to +2, then +1, then −1, then −2. (+4/+2) lies 0.18 eV above the valence-band top and 3.98 eV below the conduction-band bottom. It takes more than one electron at once, but there the charge +3 lies 0.02 eV higher, so near that a negative U isn't shown. (+2/+1) lies 0.21 eV above the valence-band top and 3.94 eV below the conduction-band bottom. (+1/−1) lies 0.95 eV above the valence-band top and 3.20 eV below the conduction-band bottom. It takes more than one electron at once (negative U), and there the charge 0 lies 0.10 eV higher. (−1/−2) lies 1.58 eV above the valence-band top and 2.58 eV below the conduction-band bottom.", "Counting from the valence-band top, the study from r²SCAN's energies, in the same gap, has (0/−1) not settled; (−1/−2) at 1.71 eV. That study's energy at a charge of −1 isn't plain r²SCAN's, whose self-interaction tends to spread a carrier. The trapped hole's energy is taken from its orbital, as calculated in the same structure without that carrier.", "At a charge of −2, its 4 nearest N (at first 2.03 to 2.06 Å away) move about 0.1 Å outwards. At a charge of −1, with one unpaired electron and 69% of the atoms' spin on one N, its 4 nearest N (at first 2.03 to 2.06 Å away) move about 0.15 Å outwards. At a charge of +1, with one unpaired electron and 76% of the atoms' spin on three N, its 4 nearest N (at first 2.03 to 2.06 Å away) move by up to 0.2 Å outwards. At a charge of +2, one N atom nearby moves 2.1 Å, into the empty site, and then has 2 N at 1.31 to 1.45 Å. At a charge of +4, one N atom nearby moves 2.0 Å, into the empty site, and then has 2 N at 1.30 to 1.44 Å.", "At a charge of +2, HSE06 leaves a force of 1.7 eV/Å, net of any in the perfect cell, on an atom, so that state might gain up to some tenths of an eV by relaxing. With self-interaction taken out, the study in r²SCAN traps a hole 1.71 eV from the valence-band top, at a charge of −1. Methods can differ by half an eV or more on such a carrier, even on one structure.", "At a charge of 0 or above, the vacancy's holes can bond the anions around it in many ways. So further starting structures brought those anions together, or moved one towards the empty site. The most promising new structures, if any, were also relaxed in r²SCAN, and count where it finds them clearly lower. A still lower one isn't ruled out. That near the valence-band top, and at so high a charge, (+4/+2) and (+2/+1) may not lie in the gap at all, given the error of the correction for the cell's size.", "The study in r²SCAN has these doubts, which the hybrid hasn't tested. With the Fermi level at the valence-band top, Ge on Zn's site and a distant vacancy of Ge together cost 5.4 eV less, so there this vacancy may turn into such a pair.", "HSE06 often makes so wide a gap too narrow, by a few tenths of an eV or, in the widest, by over 2 eV, so levels may lie further from one edge or both than is given, and one just inside the true gap may be missed."]}, "run_times": {"this_property": ["Our DFT code, r²SCAN single point (16 atoms, 54 k-points): 17 s on 4 vCPUs (Intel Xeon Platinum 8259CL).", "Our DFT code, HSE06 single point with band energies (16 atoms, 36 k-points, bands at 3 k-points): 67 s on 16 vCPUs (Intel Xeon).", "Our DFT code, r²SCAN single point with band energies (16 atoms, 108 k-points, bands at 4 k-points): 25 s on 4 vCPUs (Intel Xeon 6975P-C).", "Our DFT code, r²SCAN DFPT Γ-point phonons, permittivity and Born charges with their ground state (16 atoms, 54 k-points, further k-points of its own for the field's response): 1.7 min on 4 vCPUs (Intel Xeon 6975P-C).", "pydefect, finite-size charge corrections, 63 runs: 1 to 3 s each on 4 vCPUs, summing to 2.1 min.", "Its runs, timed or not, include those on the perfect crystal, and the semilocal search for the defect's structures."]}}